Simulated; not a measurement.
{"film": "amorphous Y₂Si₂O₇", "guest": "Rh", "method": "Plane-wave PAW DFT in our DFT code, at Γ, in fixed periodic cells with one added atom of the guest. Many starts were proposed by a learned potential, and r²SCAN found every structure here, with a cutoff of 330 eV, coarse grids and a held total spin. Energies are single points at those structures, with a free spin and the program's search for lower electronic states, in r²SCAN, r²SCAN+rVV10 and PBEsol at 570 eV, and in HSE06 and DD-PBE0 at 510 eV. (The cutoffs are smooth, and the program's warnings quote their upper ends, 10% higher.) Another method may prefer another site, spin or path than r²SCAN's. DD-PBE0 is PBE0 with 1/ε∞ of exact exchange, here 0.32. A full shell with a wide gap was tested for a magnetic state only in r²SCAN. There is no spin–orbit coupling, and no thermal or zero-point term. A cell's highest filled and lowest empty Kohn–Sham levels are given where they lie at the guest, shifted for its images, which can put them outside the gap.", "cells": "The film is modelled by 5 periodic cells, with no surface, which were chosen from 8 for a low energy and a wide gap. They were quenched from the melt, with springs to keep hot anions from pairing: 5 by the learned potential NEP89, under 1 GPa, at a median of about 9 K/ps. The learned potential PET-MAD-S 1.6 then annealed each briefly and kept whichever of 210 or more local disturbances lowered it, and r²SCAN+rVV10 relaxed it to zero stress. This record uses 2 of them.", "check_against_measurements": "We found no measured energy of solution or charge level to check these against. Ten ions' bonds in silica, two silicate glasses and As₂Se₃ were a mean of 3.7% from those in X-ray absorption, and mostly too long, which missed our mark of 3%. The measured ions have compensating charges nearby, which these lack, and six are in a glass of another composition.", "known_errors": "Cells scatter by a median 0.14 eV, and in 10 trials another seed's first search moved the stablest energy by a mean of 0.15 eV (each about 6% of a typical one), and at worst by 0.65 eV. In cells four times as large, 9 energies at charge +1 moved by a mean of 0.02 eV (about 1%), 16 at +2 by 0.10 eV (2%), and 10 at higher charges by 0.25 eV (5%), and at worst by 0.53 eV. About a tenth of charged sites have a potential that is centred away from the guest, and can be further off. VASP's r²SCAN, at the same structures, differed from 21 energies of solution by a mean of 0.04 eV (1.5%). A search twice as hard found a site over 0.1 eV lower for 16 of 81 charges, and ended that much higher for 3. Real films have rarer and deeper sites, and other defects, than a few small cells do, and their density may differ.", "film_alone": {"atoms_in_a_cell": {"O": 70, "Si": 20, "Y": 20}, "density_g_per_cm3": 4.04, "r²SCAN_permittivity_at_Γ_as_a_median_of_three_cells": {"static": 10.99, "optical": 3.09}, "gap_at_Γ_eV": {"r²SCAN": 4.9, "r²SCAN+rVV10": 4.79, "PBEsol": 4.26, "HSE06": 6.02, "DD-PBE0": 7.46}}, "definitions": "An energy of solution is that of moving one atom from its own crystal (fcc Rh, relaxed in each semilocal method on a dense mesh), or from the vacuum, to the lowest site found in a cell. Any electrons go to or from the middle of that method's gap. A real contact sets another Fermi level, and each eV higher adds the charge × 1 eV, so a negative energy needn't mean that the metal dissolves. A charge is the whole cell's, and needn't be the guest's oxidation state. Its images are corrected by Kumagai and Oba's scheme. Charges from −1 to +3 were tried. A learned potential relaxed over 100 starts in a cell, in its voids and its bonds, and at each charge r²SCAN relaxed the lowest few and some others. In cell 1 r²SCAN also started from low sites found there for Ru, W and Mo. In cell 2 r²SCAN also started from low sites found there for Al, Co and Ru. The guest replaces no atom, so a slow reaction with the film could end lower. A charge has values only if r²SCAN leaves no loose electron, hole or spin in the film in at least half of the cells, though the film's own bonds may take up or give a pair of electrons. A level under 0 or over the gap lies in a band. Two of the film's atoms count as bonded up to 0.33 Å over their covalent radii's sum, unless both are Si, Ge, B or P and they share two or more N, O or C neighbours. A bond is listed as broken or made only if their distance also changes by over 0.5 Å, and a metal's contacts with metals, Si or Ge aren't listed.", "stablest_charge_at_mid-gap": {"r²SCAN": "+2", "r²SCAN+rVV10": "+2", "PBEsol": "+2", "HSE06": "+2", "DD-PBE0": "+2"}, "its_mean_energy_of_solution_eV": {"from_its_crystal": {"r²SCAN": 1.87, "r²SCAN+rVV10": 1.7, "PBEsol": 2.4}, "from_the_free_atom": {"r²SCAN": -3.54, "r²SCAN+rVV10": -4.09, "PBEsol": -4.27, "HSE06": -3.4, "DD-PBE0": -3.56}}, "references'_moments_μB": {"the_free_atom": 3.0}, "mean_charge_levels_over_the_valence_edge_eV": {"r²SCAN": {"+3/+2": 1.52, "+2/+1": 2.52, "+1/−1": 3.09}, "r²SCAN+rVV10": {"+3/+2": 1.52, "+2/+1": 2.52, "+1/−1": 3.08}, "PBEsol": {"+3/+2": 1.48, "+2/+1": 2.22, "+1/−1": 2.52}, "HSE06": {"+3/+2": 2.24, "+2/+1": 3.36, "+1/−1": 4.02}, "DD-PBE0": {"+3/+2": 2.98, "+2/+1": 4.21, "+1/−1": 4.94}}, "methods_agree_on": {"the_stablest_charge": true, "the_sign_from_its_crystal": true, "the_sign_from_the_free_atom": true}, "by_charge": {"−1": {"mean_from_its_crystal_eV": {"r²SCAN": 3.22, "r²SCAN+rVV10": 3.18, "PBEsol": 3.26}, "mean_from_the_free_atom_eV": {"r²SCAN": -2.19, "r²SCAN+rVV10": -2.61, "PBEsol": -3.41, "HSE06": -1.03, "DD-PBE0": -0.65}, "r²SCAN_lowest_sites": {"cell 1": {"from_its_crystal_eV": 2.96, "charge_correction_in_that_eV": 0.18, "film's_bonds_changed": {"broken": {"Si–O": 1}}, "neighbours_Å": "O 2.03, O 2.05, Si 2.21", "guest's_Bader_charge_e": -0.63, "cell's_moment_μB": 0, "highest_filled_level": {"over_the_film's_valence_edge_eV": 2.34, "share_on_the_guest": 0.71}, "atoms_within_3.6_Å_of_the_guest_xyz": "O -1.59 1.04 0.72; O 1.43 -0.95 -1.12; Si 1.01 1.46 1.32; Y -1.05 2.34 -0.94; Y -1.48 -0.12 2.48; Si 0.90 -2.43 -1.57; O 0.18 -1.57 2.58; O -0.80 -2.42 -1.79; O 0.59 2.99 0.75; O 0.54 1.32 2.89; O 2.61 1.44 1.34; O 2.39 1.43 -1.87; Y 3.37 0.14 -0.30; O -1.92 1.06 -2.62"}, "cell 2": {"from_its_crystal_eV": 3.48, "charge_correction_in_that_eV": 0.14, "film's_bonds_changed": {"broken": {"Y–O": 7}, "made": {"Y–O": 8}}, "neighbours_Å": "O 2.07, O 2.10, Y 2.62, Y 2.83, Y 2.83, Y 3.19", "guest's_Bader_charge_e": -0.46, "cell's_moment_μB": 0, "highest_filled_level": {"over_the_film's_valence_edge_eV": 2.49, "share_on_the_guest": 0.76}, "atoms_within_3.6_Å_of_the_guest_xyz": "O -1.43 1.44 0.44; O 1.25 -1.54 -0.69; Y 1.02 0.50 2.37; O -1.40 -2.30 -0.59; Si -2.77 0.53 0.20; Y -0.30 -1.49 -2.39; Y 2.66 0.46 -0.86; O 1.73 2.62 0.28; O -2.86 0.09 -1.33; Y -1.48 -2.26 1.69; O 2.87 -0.43 1.33; O 1.05 0.22 -3.05; O -2.90 -0.52 1.43; Si 1.42 -3.01 0.07; Y -0.87 3.28 -0.51; O -0.14 -1.18 3.25; O -0.75 2.37 -2.52"}}}, "0": {"mean_from_its_crystal_eV": {"r²SCAN": 2.96, "r²SCAN+rVV10": 2.89, "PBEsol": 3.31}, "mean_from_the_free_atom_eV": {"r²SCAN": -2.45, "r²SCAN+rVV10": -2.9, "PBEsol": -3.36, "HSE06": -1.68, "DD-PBE0": -1.53}, "r²SCAN_lowest_sites": {"cell 1": {"from_its_crystal_eV": 2.74, "film's_bonds_changed": {"broken": {"Y–O": 9, "Si–O": 1}, "made": {"Y–O": 8}}, "neighbours_Å": "O 2.01, O 2.16, Si 2.22, O 2.46", "guest's_Bader_charge_e": 0.0, "cell's_moment_μB": 1.0, "guest's_Hirshfeld_moment_μB": 0.82, "highest_filled_level": {"over_the_film's_valence_edge_eV": 2.0, "share_on_the_guest": 0.67}, "lowest_empty_level": {"over_the_film's_valence_edge_eV": 3.74, "share_on_the_guest": 0.68}, "atoms_within_3.6_Å_of_the_guest_xyz": "O 1.88 -0.67 -0.23; O -2.07 0.51 -0.37; Si 0.88 1.82 0.91; O -0.05 -1.36 2.04; O -0.04 0.22 -2.69; O -0.23 3.03 0.88; Si -3.10 0.63 0.85; O 1.00 1.75 2.60; Y -1.23 0.21 3.10; O 2.29 2.42 0.37; Si -0.55 -2.86 1.76; Y 2.20 -1.10 -2.37; O -2.93 -0.59 1.85; Si 0.88 1.50 -3.08"}, "cell 2": {"from_its_crystal_eV": 3.18, "film's_bonds_changed": {"broken": {"Y–O": 1}, "made": {"Y–O": 2}}, "neighbours_Å": "O 2.16, O 2.19, O 2.36, Y 2.69, Y 2.75", "guest's_Bader_charge_e": 0.1, "cell's_moment_μB": 1.0, "guest's_Hirshfeld_moment_μB": 0.83, "highest_filled_level": {"over_the_film's_valence_edge_eV": 1.8, "share_on_the_guest": 0.79}, "lowest_empty_level": {"over_the_film's_valence_edge_eV": 3.4, "share_on_the_guest": 0.72}, "atoms_within_3.6_Å_of_the_guest_xyz": "O 0.38 -1.82 1.10; O -0.78 2.04 -0.18; O -1.38 -0.98 -1.64; Y -1.95 0.94 1.60; Y 1.56 0.08 2.27; O 1.26 2.16 1.44; Si -0.83 2.35 -1.74; Y 0.48 -1.30 -2.71; O 2.40 -0.77 -1.73; Si -1.11 -2.50 1.42; O -0.32 1.26 -2.82; O -3.23 0.29 -0.12; Si -2.92 -0.61 -1.44; O -0.38 0.47 3.33; O -2.14 -1.48 2.19; O 2.75 1.74 -1.01; Y 2.45 -2.52 0.08; O 3.30 -0.67 1.01; O 0.87 -3.06 -1.50"}}}, "+1": {"mean_from_its_crystal_eV": {"r²SCAN": 1.94, "r²SCAN+rVV10": 1.82, "PBEsol": 2.49}, "mean_from_the_free_atom_eV": {"r²SCAN": -3.46, "r²SCAN+rVV10": -3.97, "PBEsol": -4.18, "HSE06": -3.05, "DD-PBE0": -3.08}, "r²SCAN_lowest_sites": {"cell 1": {"from_its_crystal_eV": 1.9, "charge_correction_in_that_eV": 0.12, "film's_bonds_changed": {"broken": {"Y–O": 5}, "made": {"Y–O": 3}}, "neighbours_Å": "O 2.04, O 2.04, O 2.14, O 2.19", "guest's_Bader_charge_e": 0.47, "cell's_moment_μB": 0, "highest_filled_level": {"over_the_film's_valence_edge_eV": 1.92, "share_on_the_guest": 0.78}, "lowest_empty_level": {"over_the_film's_valence_edge_eV": 4.47, "share_on_the_guest": 0.56}, "atoms_within_3.6_Å_of_the_guest_xyz": "O 1.91 0.50 -0.50; O 0.61 -0.98 1.68; O -1.93 -0.63 0.67; O -0.46 0.91 -1.94; Y -0.89 -2.63 0.74; Y -2.63 0.22 -1.22; O 0.19 3.00 0.21; Y 2.75 -1.17 0.75; O -2.43 2.09 0.30; Y -2.34 0.92 2.21; O 2.26 -2.26 -1.11; Si -1.35 3.22 -0.17; Y 2.28 2.65 -0.63; O -0.35 -3.28 -1.31; Y 2.60 -0.34 -2.44"}, "cell 2": {"from_its_crystal_eV": 1.98, "charge_correction_in_that_eV": -0.07, "film's_bonds_changed": {"broken": {"Y–O": 27, "Si–O": 1}, "made": {"Y–O": 25, "Si–O": 2}}, "neighbours_Å": "O 2.25, O 2.25, O 2.31, O 2.49, O 2.58, O 2.61", "guest's_Bader_charge_e": 0.71, "cell's_moment_μB": 2.0, "guest's_Hirshfeld_moment_μB": 1.73, "highest_filled_level": {"over_the_film's_valence_edge_eV": 2.27, "share_on_the_guest": 0.67}, "lowest_empty_level": {"over_the_film's_valence_edge_eV": 4.28, "share_on_the_guest": 0.8}, "atoms_within_3.6_Å_of_the_guest_xyz": "O -1.75 0.32 1.38; O 1.83 -0.26 -1.29; O -0.96 -1.76 -1.15; O 1.03 -1.42 1.77; O 0.38 1.60 1.99; O -0.02 2.54 -0.60; Si 0.45 2.85 0.89; Si -1.09 0.90 2.76; O -1.88 1.34 -2.14; Y -3.05 0.89 -0.31; Y -0.95 -0.59 -3.00; Si 3.23 0.23 -0.62; O 3.17 0.32 0.98; Si -2.31 -2.51 -0.75"}}}, "+2": {"mean_from_its_crystal_eV": {"r²SCAN": 1.87, "r²SCAN+rVV10": 1.7, "PBEsol": 2.4}, "mean_from_the_free_atom_eV": {"r²SCAN": -3.54, "r²SCAN+rVV10": -4.09, "PBEsol": -4.27, "HSE06": -3.4, "DD-PBE0": -3.56}, "r²SCAN_lowest_sites": {"cell 1": {"from_its_crystal_eV": 1.94, "charge_correction_in_that_eV": 0.45, "film's_bonds_changed": {"broken": {"Y–O": 10, "Si–O": 1}, "made": {"Y–O": 6, "Si–O": 1}}, "neighbours_Å": "O 1.99, O 2.08, O 2.08, O 2.15, O 2.48", "guest's_Bader_charge_e": 0.96, "cell's_moment_μB": 1.0, "guest's_Hirshfeld_moment_μB": 0.79, "highest_filled_level": {"over_the_film's_valence_edge_eV": 1.13, "share_on_the_guest": 0.71}, "lowest_empty_level": {"over_the_film's_valence_edge_eV": 2.92, "share_on_the_guest": 0.68}, "atoms_within_3.6_Å_of_the_guest_xyz": "O 1.82 0.45 -0.67; O 0.70 -1.93 -0.33; O -0.85 -0.83 1.71; O -0.24 2.14 0.07; O -0.33 0.63 -2.37; Y 2.84 -1.27 0.50; O 2.43 0.33 2.06; Si -1.74 2.69 -0.21; Y -1.54 -2.81 0.79; Si 0.38 -2.90 -1.63; Y 1.92 2.61 -0.85; O -2.90 1.68 0.29; Y 0.63 -0.09 3.34; Y 2.13 -0.39 -2.67; Y -2.68 0.49 2.14"}, "cell 2": {"from_its_crystal_eV": 1.79, "charge_correction_in_that_eV": 0.15, "film's_bonds_changed": {"broken": {"Y–O": 28, "Si–O": 1}, "made": {"Y–O": 23, "Si–O": 2}}, "neighbours_Å": "O 2.05, O 2.09, O 2.10, O 2.25, O 2.34", "guest's_Bader_charge_e": 1.08, "cell's_moment_μB": 1.0, "guest's_Hirshfeld_moment_μB": 0.86, "highest_filled_level": {"over_the_film's_valence_edge_eV": 1.3, "share_on_the_guest": 0.71}, "lowest_empty_level": {"over_the_film's_valence_edge_eV": 3.06, "share_on_the_guest": 0.76}, "atoms_within_3.6_Å_of_the_guest_xyz": "O -1.65 0.31 1.18; O 1.63 -0.34 -1.27; O -0.24 2.02 -0.53; O 0.80 -1.40 1.58; O -1.22 -1.56 -1.25; O 0.32 1.68 2.13; Si 0.32 2.72 0.82; Si -1.25 0.85 2.68; Si 3.10 0.17 -0.73; O 3.07 0.24 0.88; Y -3.08 0.80 -0.46; O -2.02 1.24 -2.34; Si 0.91 -1.09 3.16; Y -1.14 -0.64 -3.24"}}}, "+3": {"mean_from_its_crystal_eV": {"r²SCAN": 2.8, "r²SCAN+rVV10": 2.58, "PBEsol": 3.05}, "mean_from_the_free_atom_eV": {"r²SCAN": -2.61, "r²SCAN+rVV10": -3.21, "PBEsol": -3.63, "HSE06": -2.63, "DD-PBE0": -2.82}, "r²SCAN_lowest_sites": {"cell 1": {"from_its_crystal_eV": 2.97, "charge_correction_in_that_eV": 1.16, "film's_bonds_changed": {"broken": {"Y–O": 10, "Si–O": 1}, "made": {"Y–O": 7, "Si–O": 1}}, "neighbours_Å": "O 1.92, O 2.02, O 2.08, O 2.08, O 2.11", "guest's_Bader_charge_e": 1.28, "cell's_moment_μB": 0, "highest_filled_level": {"over_the_film's_valence_edge_eV": 0.23, "share_on_the_guest": 0.61}, "lowest_empty_level": {"over_the_film's_valence_edge_eV": 1.81, "share_on_the_guest": 0.57}, "atoms_within_3.6_Å_of_the_guest_xyz": "O 1.85 0.37 -0.34; O -0.56 -0.76 1.79; O 0.74 -1.93 -0.21; O -0.13 2.06 0.29; O -0.13 0.60 -2.01; Si -1.63 2.64 0.05; O -2.75 1.59 0.53; Y 2.25 -0.48 -2.41; Si 0.47 -2.97 -1.46; Y -1.39 -2.89 0.98; Y 2.06 2.59 -0.59; Y 2.99 -1.37 0.78; Si -0.98 1.84 -2.68; O 2.55 0.24 2.30; Y -2.55 0.46 2.43; O 0.62 -2.09 -2.81"}, "cell 2": {"from_its_crystal_eV": 2.62, "charge_correction_in_that_eV": 0.57, "film's_bonds_changed": {"broken": {"Y–O": 27, "Si–O": 1}, "made": {"Y–O": 23, "Si–O": 2}}, "neighbours_Å": "O 2.00, O 2.03, O 2.09, O 2.11, O 2.13, O 2.19", "guest's_Bader_charge_e": 1.39, "cell's_moment_μB": 0, "highest_filled_level": {"over_the_film's_valence_edge_eV": 0.28, "share_on_the_guest": 0.59}, "lowest_empty_level": {"over_the_film's_valence_edge_eV": 2.22, "share_on_the_guest": 0.6}, "atoms_within_3.6_Å_of_the_guest_xyz": "O -1.72 0.24 1.00; O -0.37 1.83 -0.81; O 0.37 1.37 1.53; O 1.66 -0.27 -1.27; O 0.82 -1.40 1.38; O -1.08 -1.35 -1.34; Si 0.36 2.65 0.39; Si -1.25 0.84 2.47; Si 0.97 -1.05 2.97; Si 3.18 0.25 -0.87; Y -3.09 0.95 -0.69; O 3.25 0.26 0.73; O -0.23 -0.02 3.46; Si -2.37 -2.34 -1.04; O 1.96 2.88 0.36; O -2.05 1.28 -2.59"}}}}, "doubts": ["Some of these results are doubtful; see the notes after them."], "notes_on_the_results": {"doubts": ["At charge +1, the cells' sites rank quite differently in PBEsol than in r²SCAN, so the mean there is probably too high, and its levels unsure."]}, "run_times": ["the guest's starting places, by geometry alone, 2 runs: 18 to 32 s each on 4 vCPUs (Intel Xeon).", "relaxations with a learned potential, and not DFT, 20 runs (111 atoms): 7 to 33 s each on one shared H100.", "relaxations at each charge, in r²SCAN at the searches' cutoff, in our DFT code, 2 runs (111 atoms): 237 to 256 s each on one H100.", "relaxations at each charge, in r²SCAN at the searches' cutoff, in our DFT code, 10 runs (111 atoms): 541 to 974 s each on 4 vCPUs (AMD EPYC).", "relaxations of the film with the guest taken out, in r²SCAN at the searches' cutoff, in our DFT code, 8 runs (110 atoms): 114 to 1,097 s each on 4 vCPUs (AMD EPYC, AMD EPYC 9755).", "single points in r²SCAN, with the search for lower states, in our DFT code, 8 runs (110 atoms): 99 to 567 s each on 8 vCPUs (AMD EPYC 9755).", "single points in r²SCAN, then r²SCAN+rVV10, then PBEsol, with the search for lower states, in our DFT code, 12 runs (110 to 111 atoms): 135 to 650 s each on 8 vCPUs (AMD EPYC, AMD EPYC 9755, Intel Xeon).", "single points in HSE06, then DD-PBE0, with the search for lower states, in our DFT code, 2 runs (110 atoms): 15 to 20 s each on one H200.", "single points in HSE06, then DD-PBE0, with the search for lower states, in our DFT code, 9 runs (111 atoms): 27 to 84 s each on one H100.", "single points in HSE06, then DD-PBE0, with the search for lower states, in our DFT code (111 atoms): 788 s on 16 vCPUs (AMD EPYC 9755).", "the free atom in r²SCAN, in our DFT code (1 atoms): 34 s on 8 vCPUs (AMD EPYC).", "the free atom in r²SCAN+rVV10, in our DFT code (1 atoms): 91 s on 8 vCPUs (Intel Xeon).", "the free atom in PBEsol, in our DFT code (1 atoms): 21 s on 8 vCPUs (AMD EPYC).", "the free atom in HSE06, in our DFT code (1 atoms): 59 s on 8 vCPUs (Intel Xeon).", "the free atom in DD-PBE0, in our DFT code (1 atoms): 61 s on 8 vCPUs (Intel Xeon).", "the guest's own crystal, relaxed in r²SCAN, in our DFT code (1 atoms): 12 s on 8 vCPUs (AMD EPYC).", "the guest's own crystal, relaxed in r²SCAN+rVV10, in our DFT code (1 atoms): 25 s on 8 vCPUs (Intel Xeon).", "the guest's own crystal, relaxed in PBEsol, in our DFT code (1 atoms): 13 s on 8 vCPUs (AMD EPYC)."]}